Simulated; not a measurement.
{"formula": "Cs2GeI2Br2", "space_group": "I4/mmm", "property": "Bader charges", "method": {"name": "r²SCAN+rVV10, with Bader's analysis of the density", "program": "our DFT code", "known_error": "In our tests on over 100 crystals, our DFT code's and VASP's mean charges of an element differed by 0.01 e in the median, and by about 0.3 e at most, in perchlorates, where our DFT code's match a calculation with all the electrons."}, "notes": ["A Bader charge is not an oxidation state: in a salt it's usually smaller, and in an alloy it also counts how the atoms share the space.", "Our own script averages the atoms' charges, and gives any maximum of the density on a bond between two like atoms of a non-metal or metalloid to those atoms.", "The values leave out spin–orbit coupling.", "The remaining notes are on the crystal's structure and ground state.", "The gap of a halide in r²SCAN+rVV10 is typically 25 to 35% too narrow, by our tests."], "structure": {"cell": {"a": 5.533, "c": 18.696}, "sites": [["Cs", "4e", 0, 0, 0.3657], ["Ge", "2a", 0, 0, 0], ["I", "4e", 0, 0, 0.1613], ["Br", "4c", 0, 0.5, 0]], "relaxed_in": "r²SCAN+rVV10", "starting_structure": "a calculated one from the Open Quantum Materials Database"}, "values": {"mean_charges_e": {"Cs": 0.83, "Ge": 0.91, "I": -0.66, "Br": -0.63}, "mean_basin_volumes_Å3": {"Cs": 39.4, "Ge": 17.9, "I": 56.6, "Br": 35.1}}, "ground_state": {"method": "r²SCAN+rVV10", "program": "our DFT code", "energy_above_hull_meV_per_atom": 0, "magnetic_order": "none"}, "notes_on_the_results": {"notes": ["The basins leave out 2% of the cell, where the density is under 0.001 electrons per bohr³."]}, "run_times": {"this_property": ["Our DFT code, r²SCAN+rVV10 single point with Bader charges (7 atoms, 147 k-points): 26 s on 4 vCPUs (Intel Xeon)."]}}